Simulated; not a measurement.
{"formula": "Zr2Al3Si2", "space_group": "C2/m", "property": "optical response and colour of a metal", "method": {"name": "r²SCAN", "program": "dft", "known_error": "In our tests on 21 metals, its reflectance near 633 nm missed the measured one by 4 percentage points in the median, but by 19 to 28 in copper, TiN and AuAl₂, and in an earlier test by 38 in VN."}, "notes": ["The spectrum is that of independent particles, without local fields or spin–orbit coupling. The free electrons' damping isn't calculated, but taken as 0.1 eV. The transitions between bands are smeared by 0.1 eV, and their lifetimes, which would smooth peaks and dips, are left out.", "A reflectance is a flat surface's at normal incidence, and the colour is that of its mirror reflection in daylight. They and ε are means over polarisations. The film is free-standing and has that mean ε, and the sunlight is AM1.5G. The sphere is far smaller than the wavelength, and a value for a range is a mean over photon energy. The dip is the lowest clear local minimum from 390 to 750 nm, and its place is only rough.", "The lowest plasmon is taken as the first energy at which ε₁ rises through zero with an ε₂ under 2, or under 5 if that zero is sharp. The strongest peak of energy loss can lie far higher. Over 8 eV ε₁ often grazes zero, so the plasmon can be many eV wide, and another zero could have counted. Its energy hasn't been tested against measurement."], "values": {"unscreened_plasma_energy_of_free_electrons_eV": 4.38, "least_unscreened_plasma_energy_over_polarisations_eV": 4.04, "polarisation_of_plasmon_and_onset": "in the direction in which the crystal conducts best", "lowest_plasmon_eV": 17.41, "interband_onset_eV": null, "reflectance_percent": {"450 nm": 52, "550 nm": 51, "633 nm": 52, "650 nm": 53}, "permittivity_at_633_nm": {"ε1": 4.2, "ε2": 21}, "dip_in_reflectance": {"wavelength_nm": 600, "reflectance_percent": 51}, "interband_ε2": {"0.5 eV": 67, "0.75 eV": 45, "1 eV": 32, "1.25 eV": 26, "1.5 eV": 24, "2 eV": 20, "3 eV": 22, "5 eV": 13}, "colour_CIELAB": {"L*": 77, "a*": 1, "b*": -1, "C*": 1}, "sunlight_absorbed_by_an_opaque_piece_percent": 43, "daylight_through_a_10_nm_film_percent": 21, "width_of_hyperbolic_range_eV": 0.0, "absorption_of_a_small_sphere_in_water_um2_per_um3": {"400 to 700 nm": 11, "700 to 1350 nm": 5.2}, "mean_interband_ε2_from_800_to_2500_nm": 36}, "structure": {"cell": {"a": 9.614, "b": 3.885, "c": 6.328, "beta": 98.56}, "sites": [["Zr", "4i", 0.3816, 0, 0.6798], ["Al", "2a", 0, 0, 0], ["Al", "4i", 0.3041, 0, 0.1343], ["Si", "4i", 0.0972, 0, 0.6355]], "relaxed_in": "r²SCAN", "starting_structure": "a calculated one from the Alexandria database"}, "ground_state": {"method": "r²SCAN", "program": "dft", "energy_above_hull_meV_per_atom": 43, "magnetic_order": "none"}, "notes_on_the_results": {"notes": ["The free electrons' plasma energy is 4.38 eV (4.6 along a, 4.5 perpendicular to the ab plane and 4.0 along b). The plasmon is given for light polarised in the direction in which the crystal conducts best. That polarisation's ε₁ first rises through zero at 1.70 eV, but with an ε₂ of 24 that is too damped to count as a plasmon. The lowest zero that is sharp, or has little loss, is the plasmon at 17.41 eV.", "For light polarised in the direction in which the crystal conducts best, the ε₂ of the transitions between bands is already over 1 at 0.3 eV, the lowest energy that is looked at, so no onset is given. A clear window, in which it stays under 1 just above the plasmon, is looked for only where the plasmon lies under 5 eV.", "At 633 nm, by axis, ε is −0.50 + 20i at 12° from a, 6.4 + 21i along b and 6.6 + 21i at 20° from c. Depending on the polarisation, the reflectance runs from 51 to 54%, a contrast of 3 points.", "The absorption of a small sphere of it in water has no strong, clear peak between 0.5 and 5 eV, but rises to 39 μm² per μm³ by 5 eV. The sphere's plasmon needs ε₁ near −3.5 and a small ε₂.", "From 2.99 eV to 4.15 eV, ε₁ is negative for one polarisation and positive for another, and that is the widest of several such stretches. But to count as hyperbolic it has to be larger in size than ε₂ in both, and no such range is 0.05 eV wide. Within that stretch it comes nearest at 3.18 eV, where ε is −2.7 + 21i at 37° from c and 2.8 + 23i at 46° from a."]}, "run_times": {"this_property": ["r²SCAN single point with independent-particle optics (7 atoms, 576 k-points, 69 bands, k·p interpolation between the k-points): 48 s on 4 vCPUs (AMD EPYC)."]}}